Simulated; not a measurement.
{"film": "amorphous Ga–Zn oxide (Ga:Zn = 1:5)", "defect": "one added H", "series": "Added H atoms in amorphous Ga–Zn oxide (Ga:Zn = 1:5), from site to site", "method": "Plane-wave PAW DFT in our DFT code, at the one k-point (¼, ¼, ¼) and at the film's own fixed lattice. r²SCAN found the structures, with the middle of a smooth cutoff at 330 eV in the searches and then at 540 eV. HSE06, DD-PBE0 and HISS are single points at those structures, at 510 eV. DD-PBE0 has 1/ε∞ = 0.288 of exact exchange, by the film's calculated ε∞, and HISS is a double range-separated hybrid. An even number of electrons was relaxed without spin, and then tested for a lower magnetic state in r²SCAN, but in the hybrids only at saddles with a narrow gap. \"HSE06, relaxed\" is no single point, but has each structure converged again in HSE06. At each charge DFT relaxed starting structures about the site, and for a full shell that stayed there a learned potential proposed more. The lowest form at the site was taken, which needn't be the lowest in the cell. Where hops were searched, it then settled, step by step, into any lower minimum that it reaches with its electrons kept, either over less than 0.2 eV or, if that minimum is no hop away, by a way no higher than its lowest hop. Values are for the settled form unless they say otherwise. H was searched throughout one sphere, of radius 3.5 Å about an O, so its forms lie at different places. At +1 it's a hydroxyl. At −1 it was searched as H⁻ on metal, and separately as a hydroxyl beside two electrons that metals trap within 4.2 Å of the H, and a level takes the lower of those in each method unless it says otherwise. That second search mostly began by drawing two metals together as the O between them made way. It had no learned potential, hops or settling, so how fast its form arises is unknown, and charge 0 wasn't started from it. A hop moves an O or H by over 1.5 Å to another site, or changes what an H is bonded to. It keeps any trapped electrons at every minimum and saddle on its way, and in r²SCAN has a barrier back of at least 0.15 eV. Its barrier is r²SCAN's highest saddle over the start, with no zero-point energy or correction for images. Where it has several, those within 0.1 eV of that one were tested too, and some lower ones, as where its prefactor is large. Its rate adds the waiting time over any of them that lengthens the wait by a quarter or more in some method. An untested one may still be the slowest. A rate is along that one way, and counts no time in any minimum but the start. A hop's end may fall further. A single hop may be undone, so these aren't the activation energies of diffusion. Climbing-image nudged elastic bands (NEBs) ran towards the likeliest neighbouring minima. A saddle was sought at each hump, and any that converged was relaxed down both sides, until saddles, or NEBs with no hump, joined the two ends, or a few rounds had run. The lowest hops found are given, with each sort of end in turn. Rates are from harmonic transition-state theory with quantum modes and no thermal expansion, times Skodje and Truhlar's tunnelling factor for a parabolic barrier. A prefactor is one saddle's rate divided by exp(−barrier/kT), so it includes the zero-point energy, which the barrier leaves out. Every method's rate has r²SCAN's prefactor, in which any other mode within 15 cm⁻¹ of zero counts as 15. The modes are the whole cell's, at the lower cutoff. Structures and charges are r²SCAN's. In, Ga and Zn count as bonded to O within 2.65, 2.35 and 2.5 Å, and to H within 2.45, 2.2 and 2.25. A bond to O is broken or made if it passes that by 0.15 Å on both sides. Coordinates are in Å from the O, the vacant site, the H or the middle of two H.", "film's_making": "The film is modelled by 7 cubic, periodic and stoichiometric cells of 150 atoms, with no surface and no hydrogen of their own. A learned potential cooled each from a melt, at 30 K/ps from 1,900 to 700 K, at no pressure. Most compositions were cooled more slowly, but those like this one then tend to crystallise. 1 more of this film's cells was dropped for beginning to crystallise. r²SCAN relaxed the cells to zero pressure, though a cube keeps a shear stress of about 1 GPa, and aged them: it put a vacancy (neutral, and +2) or a proton at each O, or a hydride beside each metal atom, relaxed, undid that and relaxed again, and kept any form that was over 0.04 eV lower with no O–O or metal–metal bond. A wider search can still find lower ones. A sputtered or ALD film isn't made so, and its structure may differ.", "known_errors": "At 34 sites r²SCAN's search was repeated with twice the effort and another seed. Of their 50 lowest barriers, 37 stayed within 0.05 eV. The rest moved by a median of 24%, and three several-fold, mostly as the defect began in another form. At the full cutoff and with opposite finite differences, 12 hops' r²SCAN prefactors moved by 0.08 of a decade (root mean square; 20%), but the harmonic approximation itself wasn't tested. Converged again in cells eight times as large, in r²SCAN at the lower cutoff, 61 barriers moved by 0.10 eV (root mean square; 12% of their mean), and most where the defect rearranges the film widely. Nine more had saddles whose filled level lay over r²SCAN's conduction edge or within 0.3 eV of it, and at least four of those ionised. Even with their electrons kept at the defect, the nine fell by 25% on average (17% in HSE06 at those structures), and two by over 75%. At the same structures, 31 r²SCAN barriers differed in VASP by 0.05 eV (root mean square; 6%). Against the RPA at the same structures, 36 barriers of defects with H were on average 12% lower in r²SCAN, and 7 to 8% in HSE06 and DD-PBE0, while HISS's scattered by 12%. For 24 of bare vacancies, the root mean square difference was 5% in HSE06 and DD-PBE0, 10% in r²SCAN and 14% in HISS. ", "lab_check": "We found no measurement of single hops in a film, or of H⁻'s, so only H⁺'s long-range diffusion was tested. For H⁺ in crystalline In₂O₃, HSE06's diffusivity at 450 °C was 6 times the measured one, within our bar of 30 times, but its activation energy was 44% (0.21 eV) too high, which misses our bar of 25%. In amorphous InGaZnO₄, HSE06's diffusivity (a geometric mean of eight cells) was off from four measured ones by a factor of 12 (from the logarithms' root mean square), within the bar of 30, being about 12 times too low at 100 °C and 19 times too high at 400. Its activation energy was 54% (0.44 eV) over the slope through those four, which misses the bar of 25%, and the other methods' were 46 to 68% over. The search was widened after the first comparison, in which HSE06 had a factor of 14 and 61%. The four are from one study, by way of a later paper's figure, of films rich in H whose ratio we took to be 1:1:1, and don't lie on one line: deuterium's slope up to 200 °C is 0.89 eV, and H's from 300 °C is 1.29. In crystalline ZnO, where we set no bar as measured slopes disagree, HSE06's diffusivity at 300 °C was about 85 times two measured ones, which traps may lower. Models of films' anneals and transistors' drift that were built on like calculations have missed their tests against measurements.", "cell": {"atoms": "Ga12 Zn60 O78", "side_Å": 12.43, "film's_density_g/cm³": 5.27}, "site": "cell 1, site 130, an O that was chosen at random, apart from its cell's others", "charges": [{"charge": "+1", "start": {"hydrogen_is": "a hydroxyl", "hydrogen": [{"nearest_O_Å": 0.969, "next_O_Å": 2.57, "between_those_O_Å": 3.51, "nearest_O's_metals": "Zn at 2.01 Å (4 O), Zn at 2.09 Å (4 O), Zn at 2.18 Å (4 O)", "Bader_charge_e": 0.59}]}, "search": "15 relaxations at neighbouring places, 43 NEBs and 50 saddles, after pooling with another search in this cell", "hops": [{"hop": "the proton moves to another O", "saddles_on_the_way": 2, "H_moves_Å": [1.43], "film's_change": {"furthest_move": "Zn by 1.31 Å", "move_over_0.5_Å": "3 Zn and 3 O", "bonds_broken": "4 Zn–O", "bonds_made": "4 Zn–O"}, "saddle": {"its_unstable_mode_moves_most": "H", "hydrogen": [{"nearest_O_Å": 1.176, "next_O_Å": 1.31, "between_those_O_Å": 2.48, "nearest_O's_metals": "Ga at 1.94 Å (4 O), Zn at 2.02 Å (4 O), Zn at 2.03 Å (4 O)", "Bader_charge_e": 0.62}], "atoms_within_3.5_Å_of_the_moving_H_xyz": "H 0.00 0.00 0.00; O 0.52 -0.14 1.05; O -0.67 -0.05 -1.13; Zn -0.56 -2.15 -0.92; Zn -1.18 -0.84 1.93; Zn -0.42 1.64 -2.03; Ga 1.96 -1.43 1.05; Zn 1.01 1.42 2.23; O 1.58 -2.34 -0.51; O -1.27 -2.45 0.89; Zn -2.61 -0.15 -2.03", "imaginary_wavenumber_cm⁻¹": 827}, "end": {"hydrogen_is": "a hydroxyl", "hydrogen": [{"nearest_O_Å": 0.981, "next_O_Å": 2.15, "between_those_O_Å": 3.08, "nearest_O's_metals": "Ga at 1.99 Å (4 O), Zn at 2.08 Å (4 O), Zn at 2.09 Å (4 O)", "Bader_charge_e": 0.61}]}, "end_over_the_start_eV": {"r²SCAN": 0.51, "HSE06": 0.49, "DD-PBE0": 0.5, "HISS": 0.48, "HSE06, relaxed": 0.49}, "barrier_eV": {"r²SCAN": 0.75, "HSE06": 0.74, "DD-PBE0": 0.78, "HISS": 0.83, "HSE06, relaxed": 0.74}, "barrier's_range_across_methods": {"eV": 0.08, "percent_of_their_mean": 11}, "zero-point_change_eV": -0.12, "rates": {"100 °C": {"prefactor_THz": 270.0, "log10_of_the_rate_per_second": {"r²SCAN": 4.2, "HSE06": 4.4, "DD-PBE0": 3.9, "HISS": 3.3, "HSE06, relaxed": 4.4}, "range_in_decades": 1.1, "H's_rate_over_D's": 4.4}, "250 °C": {"prefactor_THz": 79.0, "log10_of_the_rate_per_second": {"r²SCAN": 6.6, "HSE06": 6.7, "DD-PBE0": 6.4, "HISS": 5.9, "HSE06, relaxed": 6.7}, "range_in_decades": 0.8, "H's_rate_over_D's": 2.9}, "400 °C": {"prefactor_THz": 42.0, "log10_of_the_rate_per_second": {"r²SCAN": 8.0, "HSE06": 8.1, "DD-PBE0": 7.8, "HISS": 7.4, "HSE06, relaxed": 8.0}, "range_in_decades": 0.6, "H's_rate_over_D's": 2.3}}}, {"hop": "the proton moves to another O", "saddles_on_the_way": 3, "H_moves_Å": [1.68], "film's_change": {"furthest_move": "Zn by 1.23 Å", "move_over_0.5_Å": "4 Zn and 3 O", "bonds_broken": "1 Ga–O and 5 Zn–O", "bonds_made": "4 Zn–O"}, "saddle": {"its_unstable_mode_moves_most": "H", "hydrogen": [{"nearest_O_Å": 1.195, "next_O_Å": 1.29, "between_those_O_Å": 2.47, "nearest_O's_metals": "Zn at 1.95 Å (4 O), Zn at 1.95 Å (4 O), Zn at 2.02 Å (4 O)", "Bader_charge_e": 0.61}], "atoms_within_3.5_Å_of_the_moving_H_xyz": "H 0.00 0.00 0.00; O -1.09 0.34 0.33; O 1.14 -0.24 -0.55; Zn -1.71 -0.25 -1.41; Zn 1.10 1.68 -1.15; Zn 1.48 -2.05 0.26; O -1.26 -2.05 -1.27; Zn -1.72 2.19 0.44; Zn -2.21 -0.70 1.65; O 0.38 -2.37 1.82; Zn 0.66 -0.86 2.96; O -0.54 3.00 -1.01; Zn 2.04 -0.74 -2.40; O -1.17 -0.02 3.23", "imaginary_wavenumber_cm⁻¹": 954}, "end": {"hydrogen_is": "a hydroxyl", "hydrogen": [{"nearest_O_Å": 0.981, "next_O_Å": 2.02, "between_those_O_Å": 2.89, "nearest_O's_metals": "Zn at 1.98 Å (4 O), Zn at 1.99 Å (4 O), Zn at 2.06 Å (4 O)", "Bader_charge_e": 0.6}]}, "end_over_the_start_eV": {"r²SCAN": 0.79, "HSE06": 0.8, "DD-PBE0": 0.82, "HISS": 0.82, "HSE06, relaxed": 0.8}, "barrier_eV": {"r²SCAN": 0.97, "HSE06": 0.99, "DD-PBE0": 1.03, "HISS": 1.07, "HSE06, relaxed": 1.0}, "barrier's_range_across_methods": {"eV": 0.1, "percent_of_their_mean": 10}, "zero-point_change_eV": -0.14, "rates": {"100 °C": {"prefactor_THz": 540.0, "log10_of_the_rate_per_second": {"r²SCAN": 1.6, "HSE06": 1.3, "DD-PBE0": 0.9, "HISS": 0.2, "HSE06, relaxed": 1.3}, "range_in_decades": 1.4, "H's_rate_over_D's": 3.6}, "250 °C": {"prefactor_THz": 160.0, "log10_of_the_rate_per_second": {"r²SCAN": 4.9, "HSE06": 4.6, "DD-PBE0": 4.3, "HISS": 3.9, "HSE06, relaxed": 4.6}, "range_in_decades": 1.0, "H's_rate_over_D's": 2.7}, "400 °C": {"prefactor_THz": 87.0, "log10_of_the_rate_per_second": {"r²SCAN": 6.7, "HSE06": 6.5, "DD-PBE0": 6.2, "HISS": 5.9, "HSE06, relaxed": 6.5}, "range_in_decades": 0.8, "H's_rate_over_D's": 2.2}}}, {"hop": "the proton moves to another O", "saddles_on_the_way": 1, "H_moves_Å": [2.04], "film's_change": {"furthest_move": "Zn by 1.53 Å", "move_over_0.5_Å": "1 Zn", "bonds_broken": "2 Zn–O", "bonds_made": "2 Zn–O"}, "saddle": {"its_unstable_mode_moves_most": "H", "hydrogen": [{"nearest_O_Å": 1.188, "next_O_Å": 1.26, "between_those_O_Å": 2.41, "nearest_O's_metals": "Zn at 1.90 Å (3 O), Zn at 2.07 Å (5 O), Zn at 2.07 Å (4 O)", "Bader_charge_e": 0.61}], "atoms_within_3.5_Å_of_the_moving_H_xyz": "H 0.00 0.00 0.00; O -0.90 0.53 -0.56; O 0.69 -0.91 0.53; Zn -1.71 -1.24 0.13; Ga 1.08 -0.35 2.23; Zn 1.84 -1.60 -0.90; Zn -0.51 0.20 -2.57; Zn -0.98 2.42 -0.82; O -0.32 0.78 2.60; O 1.21 -0.65 -2.56; O -1.33 -2.57 -1.32; O -2.41 -1.31 1.90", "imaginary_wavenumber_cm⁻¹": 767}, "end": {"hydrogen_is": "a hydroxyl", "hydrogen": [{"nearest_O_Å": 0.972, "next_O_Å": 2.41, "between_those_O_Å": 3.27, "nearest_O's_metals": "Ga at 1.89 Å (4 O), Zn at 2.02 Å (4 O)", "Bader_charge_e": 0.58}]}, "end_over_the_start_eV": {"r²SCAN": 0.69, "HSE06": 0.69, "DD-PBE0": 0.7, "HISS": 0.76, "HSE06, relaxed": 0.69}, "barrier_eV": {"r²SCAN": 1.11, "HSE06": 1.11, "DD-PBE0": 1.15, "HISS": 1.24, "HSE06, relaxed": 1.11}, "barrier's_range_across_methods": {"eV": 0.14, "percent_of_their_mean": 12}, "zero-point_change_eV": -0.12, "rates": {"100 °C": {"prefactor_THz": 200.0, "log10_of_the_rate_per_second": {"r²SCAN": -0.7, "HSE06": -0.7, "DD-PBE0": -1.2, "HISS": -2.5, "HSE06, relaxed": -0.7}, "range_in_decades": 1.8, "H's_rate_over_D's": 4.2}, "250 °C": {"prefactor_THz": 59.0, "log10_of_the_rate_per_second": {"r²SCAN": 3.0, "HSE06": 3.1, "DD-PBE0": 2.7, "HISS": 1.8, "HSE06, relaxed": 3.1}, "range_in_decades": 1.3, "H's_rate_over_D's": 2.9}, "400 °C": {"prefactor_THz": 32.0, "log10_of_the_rate_per_second": {"r²SCAN": 5.2, "HSE06": 5.2, "DD-PBE0": 4.9, "HISS": 4.2, "HSE06, relaxed": 5.2}, "range_in_decades": 1.0, "H's_rate_over_D's": 2.3}}}, {"hop": "the proton moves to another O", "saddles_on_the_way": 2, "H_moves_Å": [2.67], "film's_change": {"furthest_move": "Zn by 1.26 Å", "move_over_0.5_Å": "2 Zn", "bonds_broken": "3 Zn–O", "bonds_made": "2 Zn–O"}, "saddle": {"its_unstable_mode_moves_most": "H", "hydrogen": [{"nearest_O_Å": 1.07, "next_O_Å": 1.46, "between_those_O_Å": 2.5, "nearest_O's_metals": "Ga at 1.88 Å (4 O), Zn at 2.00 Å (3 O), Zn at 2.03 Å (4 O)", "Bader_charge_e": 0.62}], "atoms_within_3.5_Å_of_the_moving_H_xyz": "H 0.00 0.00 0.00; O -0.88 -0.50 -0.35; O 1.17 0.86 0.08; Zn -1.42 1.41 -0.57; Zn 1.76 -0.77 1.12; Zn 0.13 -1.70 -1.63; Ga -1.95 -1.79 0.51; O 1.64 -2.18 -0.42; Zn 2.24 0.53 -1.66; O 0.58 -1.01 2.63; O -1.96 2.03 1.08; O 0.91 -0.37 -2.92; Zn 1.23 2.85 -0.25; O -1.35 1.63 -2.39; O -2.23 -1.23 2.23; O -0.99 -3.31 0.24", "imaginary_wavenumber_cm⁻¹": 150}, "end": {"hydrogen_is": "a hydroxyl", "hydrogen": [{"nearest_O_Å": 0.999, "next_O_Å": 1.76, "between_those_O_Å": 2.76, "nearest_O's_metals": "Ga at 1.89 Å (4 O), Zn at 2.01 Å (4 O), Zn at 2.04 Å (4 O)", "Bader_charge_e": 0.6}]}, "end_over_the_start_eV": {"r²SCAN": 0.65, "HSE06": 0.65, "DD-PBE0": 0.67, "HISS": 0.71, "HSE06, relaxed": 0.66}, "barrier_eV": {"r²SCAN": 1.15, "HSE06": 1.2, "DD-PBE0": 1.23, "HISS": 1.29, "HSE06, relaxed": 1.2}, "barrier's_range_across_methods": {"eV": 0.14, "percent_of_their_mean": 11}, "zero-point_change_eV": -0.07, "rates": {"100 °C": {"prefactor_THz": 13.0, "log10_of_the_rate_per_second": {"r²SCAN": -2.5, "HSE06": -3.1, "DD-PBE0": -3.5, "HISS": -4.3, "HSE06, relaxed": -3.1}, "range_in_decades": 1.9, "H's_rate_over_D's": 1.9}, "250 °C": {"prefactor_THz": 6.7, "log10_of_the_rate_per_second": {"r²SCAN": 1.7, "HSE06": 1.3, "DD-PBE0": 1.0, "HISS": 0.4, "HSE06, relaxed": 1.3}, "range_in_decades": 1.3, "H's_rate_over_D's": 1.6}, "400 °C": {"prefactor_THz": 4.6, "log10_of_the_rate_per_second": {"r²SCAN": 4.0, "HSE06": 3.7, "DD-PBE0": 3.5, "HISS": 3.0, "HSE06, relaxed": 3.7}, "range_in_decades": 1.0, "H's_rate_over_D's": 1.5}}}]}, {"charge": "−1", "start": {"hydrogen_is": "H on metal", "hydrogen": [{"nearest_O_Å": 2.75, "its_metals": "Zn at 1.56 Å (3 O)", "Bader_charge_e": -0.4}]}, "search": "43 relaxations at neighbouring places, 21 NEBs and 20 saddles", "ionising": "It can give electrons to the conduction band, as it becomes a hydroxyl. In r²SCAN the lowest such way found has its top 1.10 eV over the start. That is only an upper bound, and has no rate, since the band lies well over its true edge at this k-point.", "hops": [{"hop": "H moves among the metals", "saddles_on_the_way": 1, "H_moves_Å": [4.22], "film's_change": {"furthest_move": "Zn by 1.12 Å", "move_over_0.5_Å": "1 Zn and 1 O", "bonds_made": "1 Zn–O"}, "saddle": {"its_unstable_mode_moves_most": "H", "hydrogen": [{"nearest_O_Å": 2.472, "its_metals": "Zn at 1.54 Å (2 O)", "Bader_charge_e": -0.38}], "atoms_within_3.5_Å_of_the_moving_H_xyz": "H 0.00 0.00 0.00; Zn 0.83 -0.31 -1.26; Zn -2.20 0.99 -0.03; Ga 0.00 2.44 0.09; O -1.06 1.76 1.37; O 1.65 1.92 -0.46; O -2.55 -0.87 -0.32; O 0.55 -2.29 -1.34; Zn -1.41 -1.80 -1.62; O -1.32 2.24 -1.28; Zn -1.22 0.38 2.64; Zn 0.16 -2.34 2.47; O 1.45 -0.44 -3.06; O -1.66 -1.51 2.67", "imaginary_wavenumber_cm⁻¹": 45}, "end": {"hydrogen_is": "H on metal", "hydrogen": [{"nearest_O_Å": 2.494, "its_metals": "Zn at 1.64 Å (3 O), Zn at 1.88 Å (4 O), Zn at 2.11 Å (4 O)", "Bader_charge_e": -0.45}]}, "end_over_the_start_eV": {"r²SCAN": 0.27, "HSE06": 0.25, "DD-PBE0": 0.25, "HISS": 0.26, "HSE06, relaxed": 0.25}, "barrier_eV": {"r²SCAN": 0.44, "HSE06": 0.47, "DD-PBE0": 0.48, "HISS": 0.51, "HSE06, relaxed": 0.47}, "barrier's_range_across_methods": {"eV": 0.07, "percent_of_their_mean": 15}, "zero-point_change_eV": 0.02, "rates": {"100 °C": {"prefactor_THz": 0.9, "log10_of_the_rate_per_second": {"r²SCAN": 6.0, "HSE06": 5.6, "DD-PBE0": 5.5, "HISS": 5.0, "HSE06, relaxed": 5.6}, "range_in_decades": 1.0, "H's_rate_over_D's": 0.9}, "250 °C": {"prefactor_THz": 1.0, "log10_of_the_rate_per_second": {"r²SCAN": 7.7, "HSE06": 7.5, "DD-PBE0": 7.4, "HISS": 7.1, "HSE06, relaxed": 7.5}, "range_in_decades": 0.7, "H's_rate_over_D's": 1.0}, "400 °C": {"prefactor_THz": 1.1, "log10_of_the_rate_per_second": {"r²SCAN": 8.7, "HSE06": 8.5, "DD-PBE0": 8.5, "HISS": 8.2, "HSE06, relaxed": 8.5}, "range_in_decades": 0.5, "H's_rate_over_D's": 1.0}}}, {"hop": "H moves among the metals", "saddles_on_the_way": 1, "H_moves_Å": [4.13], "film's_change": {"furthest_move": "O by 1.57 Å", "move_over_0.5_Å": "4 O, 2 Zn and 2 Ga", "bonds_broken": "1 Ga–O and 4 Zn–O", "bonds_made": "5 Zn–O"}, "saddle": {"its_unstable_mode_moves_most": "H", "hydrogen": [{"nearest_O_Å": 2.3, "its_metals": "Ga at 1.72 Å (4 O)", "Bader_charge_e": -0.47}], "atoms_within_3.5_Å_of_the_moving_H_xyz": "H 0.00 0.00 0.00; Ga -0.55 1.52 -0.61; O 1.06 1.25 -1.62; Zn 0.18 -0.46 -2.36; O -2.05 1.33 0.47; Zn 1.56 -0.66 1.86; O -0.24 -0.07 2.63; Zn -2.00 -0.13 1.73; O -1.58 0.83 -2.28; Zn 2.54 1.63 -0.22; Zn -2.94 0.34 -0.91; O 1.34 -2.54 1.37; O 3.03 0.20 1.00; O -0.02 -2.40 -2.13; Zn -0.57 -2.90 1.60", "imaginary_wavenumber_cm⁻¹": 208}, "end": {"hydrogen_is": "H on metal", "hydrogen": [{"nearest_O_Å": 2.518, "its_metals": "Ga at 1.60 Å (3 O), Zn at 1.76 Å (3 O)", "Bader_charge_e": -0.43}]}, "end_over_the_start_eV": {"r²SCAN": -0.28, "HSE06": -0.31, "DD-PBE0": -0.34, "HISS": -0.42, "HSE06, relaxed": -0.31}, "barrier_eV": {"r²SCAN": 1.1, "HSE06": 1.13, "DD-PBE0": 1.16, "HISS": 1.31, "HSE06, relaxed": 1.14}, "barrier's_range_across_methods": {"eV": 0.21, "percent_of_their_mean": 18}, "zero-point_change_eV": -0.04, "rates": {"100 °C": {"prefactor_THz": 9.4, "log10_of_the_rate_per_second": {"r²SCAN": -1.9, "HSE06": -2.3, "DD-PBE0": -2.7, "HISS": -4.7, "HSE06, relaxed": -2.4}, "range_in_decades": 2.8, "H's_rate_over_D's": 1.3}, "250 °C": {"prefactor_THz": 7.2, "log10_of_the_rate_per_second": {"r²SCAN": 2.2, "HSE06": 1.9, "DD-PBE0": 1.7, "HISS": 0.3, "HSE06, relaxed": 1.9}, "range_in_decades": 2.0, "H's_rate_over_D's": 1.3}, "400 °C": {"prefactor_THz": 6.4, "log10_of_the_rate_per_second": {"r²SCAN": 4.5, "HSE06": 4.3, "DD-PBE0": 4.1, "HISS": 3.0, "HSE06, relaxed": 4.3}, "range_in_decades": 1.5, "H's_rate_over_D's": 1.3}}}]}], "note_on_the_runs": "A run of rough relaxations has up to four, with the time of all and the steps of the longest.", "run_times": ["rough r²SCAN relaxations of a search, in our DFT code, 16 runs (151 atoms): 131 to 1,110 s each on 4 vCPUs (AMD EPYC, Intel Xeon).", "rough r²SCAN bands, with their saddles and descents, in our DFT code, 64 runs (151 atoms): 228 to 6,054 s each on 4 vCPUs (AMD EPYC, Intel Xeon).", "a rough r²SCAN saddle and its descents, in our DFT code (151 atoms): 742 s on 4 vCPUs (Intel Xeon).", "r²SCAN saddle search and single point, in our DFT code, 7 runs (151 atoms): 180 to 602 s each on 8 vCPUs (AMD EPYC, AMD EPYC 9755, Intel Xeon).", "single points in HSE06, DD-PBE0, HISS, with the search for lower states, in our DFT code, 12 runs (151 atoms): 34 to 57 s each on one H100.", "HSE06 saddle search and single point, in our DFT code, 6 runs (151 atoms): 22 to 27 s each on one H100.", "r²SCAN relaxation and single point, in our DFT code, 6 runs (151 atoms): 128 to 508 s each on 8 vCPUs (AMD EPYC, AMD EPYC 9755, Intel Xeon).", "HSE06 relaxation and single point, in our DFT code, 6 runs (151 atoms): 20 to 40 s each on one H100.", "the whole cell's rough r²SCAN force constants, by finite differences, in our DFT code, 8 runs (151 atoms): 134 to 213 s each on one H100."]}